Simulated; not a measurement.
{"formula": "BaCuScS3", "space_group": "Cmcm", "property": "orbital make-up of the electronic states", "method": {"name": "r²SCAN, with Löwdin's projections of the states", "program": "our DFT code", "known_error": "In our tests on 61 crystals, our DFT code and VASP agreed within 0.05 eV on a centre and 1 point on a share nine times in ten, but another choice of orbitals often changes a share by 10 to 60% of itself, and typically moves a centre by 0.1 eV, or by 0.3 for an early metal's d and 0.7 for a metal's p."}, "notes": ["Our DFT code projects the states on free atoms' orbitals, made orthogonal by Löwdin's method, and our own script averages over energy, so counts and shares are approximate.", "A shell's centre is the mean energy of the middle 80% of its filled states, over all its element's atoms, and its marks are the means around their 10% and 90% points. Its count includes its share of the bonds, so a formally empty shell has one too.", "Energies are from the valence-band top, and states are counted down to −12 eV, or −17 for Ba 5p, Sc 3d and S 3p. A shell may have gaps between its marks, so its centre is a mean and needn't be a level. Weight in a distant band can pull a mark far out, and the centre too.", "The shares of the highest filled and the lowest empty state are means over any states that are degenerate with them. Those within 0.3 eV can differ, since a flatter band nearby can outweigh that state.", "The rest of the states lies in shells that aren't named, such as most elements' outer s, or in no orbital, as between the atoms. Most metals' empty p shells aren't projected on, so their neighbours' counts and shares take in part of that weight.", "The empty d shell of Ba is projected on for the shares, and not for the counts.", "The d shells of Ba and Sc are wide enough to take in part of the neighbours' states, so their weight in the filled states can be too high.", "These states are calculated without spin–orbit coupling, which would split Ba 5p.", "The remaining notes are on the crystal's structure and ground state.", "r²SCAN puts Cu's and Ag's filled d levels too high, so such a compound's gap is typically 0.6 to 1.1 eV too narrow, and can close."], "structure": {"cell": {"a": 3.894, "b": 13.443, "c": 9.805}, "sites": [["Ba", "4c", 0, 0.256, 0.25], ["Cu", "4c", 0, 0.5329, 0.25], ["Sc", "4a", 0, 0, 0], ["S", "4c", 0, 0.9375, 0.25], ["S", "8f", 0, 0.3732, 0.5544]], "relaxed_in": "r²SCAN", "starting_structure": "a calculated one from the Materials Project"}, "values": {"filled_shells": {"Ba 5p": {"electrons_per_atom": 6.0, "centre_eV": -12.99, "lower_mark_eV": -14.0, "upper_mark_eV": -12.1}, "Cu 3d": {"electrons_per_atom": 9.7, "centre_eV": -2.09, "lower_mark_eV": -3.8, "upper_mark_eV": -0.7}, "Sc 3d": {"electrons_per_atom": 1.7, "centre_eV": null, "lower_mark_eV": null, "upper_mark_eV": -1.1}, "S 3p": {"electrons_per_atom": 5.1, "centre_eV": -3.13, "lower_mark_eV": -4.8, "upper_mark_eV": -1.0}}, "shares_within_0.3_eV_of_the_valence_band_top_percent": {"S 3p": 55, "Cu 3d": 40, "Ba 5d": 2, "Sc 3d": 2, "the rest": 2}, "shares_within_0.3_eV_of_the_conduction_band_bottom_percent": {"Sc 3d": 54, "Ba 5d": 29, "S 3p": 6, "Cu 3d": 4, "the rest": 7}, "shares_of_the_highest_filled_state_percent": {"S 3p": 61, "Cu 3d": 37, "Ba 5d": 1, "the rest": 1}, "shares_of_the_lowest_empty_state_percent": {"Sc 3d": 49, "Ba 5d": 32, "Cu 3d": 6, "S 3p": 5, "the rest": 7}}, "ground_state": {"method": "r²SCAN", "program": "our DFT code", "energy_above_hull_meV_per_atom": 0, "magnetic_order": "none"}, "notes_on_the_results": {"notes": ["Part of Sc 3d lies far down, among the s bands, which pull its lower mark down to −9.6 eV, and can pull its centre too, which comes out at −3.28 eV, so neither is given as a value.", "The highest energy at which Ba 5p holds most of the states is −12.59 eV, with no empty range between that and the next filled states."]}, "run_times": {"this_property": ["Our DFT code, r²SCAN single point with density of states, 2 runs (12 atoms, 147 k-points, 1,350-point k-mesh for the density of states): 19 to 27 s each on 16 vCPUs (AMD EPYC).", "Of these, the runs added for the analysis of the shells used 7.2 vCPU-minutes.", "Of these, the runs added for the analysis of the band edges used 5.1 vCPU-minutes."]}}